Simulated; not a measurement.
{"formula": "ZnIn2Te3Se", "space_group": "P1", "property": "point defect", "of": {"defect": "Te vacancy", "site": ["Te", "1a", 0.6425, 0.1416, 0.2621]}, "method": {"name": "HSE06 supercell at one k-point, with the atoms held where r²SCAN+rVV10 left them after a search in PBEsol, and corrected for its size", "program": "VASP 6.6.1, with our DFT code for the band gap and the permittivities, and pydefect 0.10.1 for the correction", "known_error": "Seven anion vacancies' levels were 0.5 eV from measured ones on average."}, "notes": ["Charges from +2 to −4 were calculated, in a supercell of 49 atoms whose images lie 11.3 Å apart. There, at one mean-value k-point, away from Γ, VASP relaxed 21 defect structures with PBEsol, and then, with r²SCAN+rVV10, the best at each charge that the defect held. A relaxation stops, often at its first step in the second functional, once it is predicted to gain under 4 meV more in the first or 8 meV in the second, and that gain is counted. One that runs out of steps may have up to 50 meV left. The size correction (after Kumagai and Oba) uses a static permittivity of 11.1 to 11.8 by axis. Of three sites it is on the one that is lowest at a charge of +2, by 0.05 and 0.05 eV in PBEsol. Its other charges were started only there, and on another site its levels may differ.", "Only the nearest neighbours are listed, so longer bonds may be left out.", "The remaining notes are on the crystal's structure and ground state.", "The gap in r²SCAN+rVV10 is typically 20 to 30% too narrow, by our tests.", "With spin–orbit coupling a gap in r²SCAN+rVV10 is usually too narrow, so it needn't be nearer the real one than the gap without."], "caution": "Some of these results are doubtful; see the notes after them.", "structure": {"cell": {"a": 6.047, "b": 6.06, "c": 7.409, "alpha": 65.96, "beta": 65.98, "gamma": 89.43}, "sites": [["Zn", "1a", 0, 0, 0], ["In", "1a", 0.2355, 0.7572, 0.4841], ["In", "1a", 0.4818, 0.5195, 0.9975], ["Te", "1a", 0.393, 0.3567, 0.7263], ["Te", "1a", 0.6425, 0.1416, 0.2621], ["Te", "1a", 0.8585, 0.9348, 0.7283], ["Se", "1a", 0.0877, 0.6283, 0.247]], "relaxed_in": "r²SCAN+rVV10", "starting_structure": "a calculated one from the Open Quantum Materials Database"}, "values": {"host_band_gap_eV": 1.64, "stable_charges": [2, 0, -2], "transition_levels": [{"charges": "+2/0", "above_valence_band_eV": 0.34, "below_conduction_band_eV": 1.3}, {"charges": "0/-2", "above_valence_band_eV": 1.57, "below_conduction_band_eV": 0.08}]}, "ground_state": {"method": "r²SCAN+rVV10", "program": "our DFT code", "energy_above_hull_meV_per_atom": 9, "magnetic_order": "none"}, "notes_on_the_results": {"notes": ["VASP then ran HSE06 on six of the defect's structures and on the perfect cell, with the atoms held. Those are the states that were stable in r²SCAN or might become so, and the hybrid hasn't tested any other charge. The valence-band top is the perfect cell's highest level, moved by r²SCAN's step from its k-point to the true top, and the gap of 1.6 eV is HSE06's by our DFT code. These values leave out spin–orbit coupling, which narrows the ground state's gap by 0.21 eV.", "As the Fermi level rises through the gap, the defect's charge goes from +2 to 0, then −2. (+2/0) lies 0.34 eV above the valence-band top and 1.30 eV below the conduction-band bottom. It takes more than one electron at once (negative U), and there the charge +1 lies 0.75 eV higher. (0/−2) lies 1.57 eV above the valence-band top and 0.08 eV below the conduction-band bottom. It takes more than one electron at once (negative U), and there the charge −1 lies 0.12 eV higher.", "Counting from the valence-band top, the study from r²SCAN+rVV10's energies, in the same gap, has (+2/0) at 0.19 eV; (0/−2) at 1.42 eV.", "At a charge of +2, its nearest Zn (at first 2.66 Å away) moves about 0.7 Å outwards, and its 2 nearest In (at first 2.81 Å away) move about 0.75 Å outwards. At a charge of 0, its nearest Zn (at first 2.66 Å away) moves about 0.65 Å outwards, and its 2 nearest In (at first 2.81 Å away) move about 0.5 Å inwards. At a charge of −2, one In atom nearby moves 1.2 Å towards the site, and then has 1 Zn at 2.71 Å, 1 Se at 2.77 Å, 2 Te at 3.05 to 3.24 Å and 1 In at 3.06 Å, while one other In atom moves 0.7 Å towards the site.", "That near the conduction-band bottom, and at so high a charge, (0/−2) may not lie in the gap at all, given the error of the correction for the cell's size."]}, "run_times": {"this_property": ["Our DFT code, r²SCAN single point, 2 runs (7 atoms): 15 s (48 k-points) and 35 s (180 k-points) on 4 vCPUs (AMD EPYC).", "Our DFT code, r²SCAN single point with band energies (7 atoms, 48 k-points, bands at 196 k-points): 14 s on 16 vCPUs (AMD EPYC).", "Our DFT code, r²SCAN single point with band energies (7 atoms, 48 k-points, bands at 22 k-points): 16 s on 4 vCPUs (AMD EPYC).", "Our DFT code, HSE06 single point with band energies (7 atoms, 100 k-points, bands at 3 k-points): 2.4 min on 32 vCPUs (Intel Xeon).", "Our DFT code, r²SCAN single point with band energies (7 atoms, 100 k-points, bands at 4 k-points): 20 s on 4 vCPUs (Intel Xeon).", "Our DFT code, r²SCAN DFPT Γ-point phonons, permittivity and Born charges with their ground state (7 atoms, 120 k-points, 448-point k-mesh for the density and further k-points of its own for the field's response): 4.7 min on 16 vCPUs (Intel Xeon).", "pydefect, finite-size charge corrections, 32 runs: 2 to 3 s each on 4 vCPUs, summing to 77 s.", "Its runs, timed or not, include those on the perfect crystal, and the semilocal search for the defect's structures."]}}